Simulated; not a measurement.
{"formula": "Fe8SiO12", "space_group": "P2_1/m", "property": "effective masses", "method": {"name": "r²SCAN+U without spin–orbit coupling or phonons, as the bare bands' conductivity masses, averaged over each edge's carriers at 300 K", "program": "The DFT code and BoltzTraP2 26.3.1"}, "notes": ["A carrier's mass is the harmonic mean over directions.", "The distance to the next band is the least at one k-point, among the states within 0.1 eV of the edge.", "The moments are held in their order, which a real crystal may have lost at 300 K. Another order, even of nearly the same energy, can halve or double a heavy mass.", "Values are capped at 50 mₑ. A heavier mass is only rough, and the interpolation's noise can make it far too light.", "These masses can depend strongly on the U, and with the same U two codes differed by a quarter in one of our tests. Real carriers in such a crystal may hop as small polarons, which are left out.", "The remaining notes are on the crystal's structure and ground state.", "In our tests on oxides, the gap in r²SCAN with a U missed measured ones by 0.5 eV on average, and was about as often too wide as too narrow.", "r²SCAN+U can choose the wrong magnetic order, or give one to a crystal that really has none."], "caution": "Some of these results are doubtful; see the notes after them.", "values": {"electron_mass_mₑ": 24, "electron_masses_by_direction_mₑ": {"along b": 8.2, "along a": "over 50", "along c": "over 50"}, "electron_density_of_states_mass_mₑ": 14, "effective_density_of_conduction_states_at_300_K_per_cm3": 1.4e+21, "distance_to_the_next_conduction_band_of_its_spin_eV": 0.0, "hole_mass_mₑ": 12, "hole_masses_by_direction_mₑ": {"along b": 3.9, "along a": "over 50", "along c": "over 50"}, "hole_density_of_states_mass_mₑ": 17, "effective_density_of_valence_states_at_300_K_per_cm3": 1.8e+21, "distance_to_the_next_valence_band_of_its_spin_eV": 0.0}, "structure": {"cell": {"a": 8.355, "b": 5.915, "c": 8.999, "beta": 90.26}, "sites": [["Fe", "2a", 0, 0, 0], ["Fe", "2e", 0.1371, 0.25, 0.6783], ["Fe", "2e", 0.3817, 0.25, 0.9898], ["Fe", "2e", 0.7523, 0.25, 0.8363], ["Fe", "2e", 0.7545, 0.25, 0.1625], ["Fe", "2e", 0.7832, 0.25, 0.4985], ["Fe", "4f", 0.4949, 0.0166, 0.3352], ["Si", "2e", 0.1314, 0.25, 0.3295], ["O", "2e", 0.0074, 0.25, 0.1863], ["O", "2e", 0.0273, 0.25, 0.4852], ["O", "2e", 0.5081, 0.25, 0.1667], ["O", "2e", 0.5124, 0.25, 0.8187], ["O", "2e", 0.5291, 0.25, 0.5077], ["O", "2e", 0.9962, 0.25, 0.8406], ["O", "4f", 0.2444, 0.0226, 0.3314], ["O", "4f", 0.2487, 0.5068, 0.9891], ["O", "4f", 0.2618, 0.5119, 0.6744]], "relaxed_in": "r²SCAN+U (U = 2.5 eV on Fe)", "starting_structure": "a calculated one from the Materials Project"}, "ground_state": {"method": "r²SCAN+U", "program": "dft", "energy_above_hull_meV_per_atom": 8, "magnetic_order": "antiferromagnetic"}, "notes_on_the_results": {"notes": ["Electrons: 8.22 mₑ along b, 650 along a and over 100000 along c, with a harmonic mean of 24.3. Their density-of-states mass, with all bands and valleys, is 14.4 mₑ. Two bands of one spin meet at the edge, to within 5 meV.", "Holes: 3.90 mₑ along b, over 490 along a and over 490 along c, with a harmonic mean of 11.6. Their density-of-states mass, with all bands and valleys, is 17.1 mₑ. At the edge's own wavevector, the next band of its spin lies 0.02 eV lower. Among the states within 0.1 eV of the edge, that vertical distance falls to zero.", "The gap of these bands, 0.81 eV, is well under HSE06's, 1.46, but HSE06 can overstate the gaps of such compounds, so either may be the nearer.", "The magnetic cell is twice as large as the crystal's primitive cell. That folds the bands, so the next band can be the same one, brought from another wavevector."], "on_the_method": {"known_error": "We have no test on magnets or on bands as narrow as its electrons' and holes', whose masses depend strongly on the functional and the U, and whose real carriers often hop as small polarons."}}, "run_times": {"this_property": ["r²SCAN+U single point with band energies, 8 runs (84 atoms, 60 k-points, spin-polarised): from 97 s (bands at 2 k-points) to 14 min (bands at 160 k-points) on 16 vCPUs, summing to 63 min.", "BoltzTraP2, band interpolation and Boltzmann transport (84 atoms, 24 bands, 237 irreducible k-points): 5 s on 4 vCPUs (AMD EPYC).", "Together these used 17 vCPU-hours."]}}